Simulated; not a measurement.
{"formula": "MgPd3Zn2", "space_group": "P4/mmm", "property": "relaxed structure and formation energy", "method": {"name": "r²SCAN", "program": "dft", "known_error": "On alloys and other crystals with few anions or none in our tests, it missed measured formation enthalpies by 0.05 eV per atom and volumes by 1.5% on average. Its competing phases and elements may have used any of our builds. Put on one zero, their energies agreed within 0.13 meV per atom in nine of ten, but about one magnetic run in fifty ended in another state."}, "notes": ["The hull is built from a list of measured and predicted phases of these elements, in the same method. Most of those were relaxed by a learned potential and then loosely by DFT, which in a few left the potential's cell as it was.", "In our tests the cohesive energies of 22 transition metals missed by 0.4 eV per atom on average, and a compound carries its elements' errors in proportion.", "The states at the Fermi level are averaged over about 0.1 eV.", "A label such as Pd1 counts that element's sites, in the structure's order.", "The formation energy is relative to hcp Mg, fcc Pd (ferromagnetic in r²SCAN, unlike the real metal; the moments lower that metal by about 10 meV per Pd atom) and hcp Zn.", "Our list of phases has no other structure of this formula, so none was compared."], "values": {"formation_energy_eV_per_atom": -0.638, "energy_above_hull_meV_per_atom": 8, "cohesive_energy_eV_per_atom": 3.46, "band_gap_eV": 0.0, "states_at_fermi_level_per_eV_per_atom": 0.22, "unenhanced_sommerfeld_coefficient_mJ_per_K2_per_mol_of_atoms": 0.52, "density_g_per_cm3": 9.05, "volume_Å3_per_atom": 14.51, "magnetic_order": "none", "dimensions_of_bonding": 3, "is_polar": false, "nearest_neighbours_Å": {"Pd–Zn": 2.62, "Mg–Pd": 2.76}, "neighbours": {"Mg": "8 Pd at 2.76 Å and 4 Mg at 2.94 Å [cuboctahedron]", "Pd1": "8 Zn at 2.64 Å and 4 Pd at 2.94 Å", "Pd2": "4 Zn at 2.62 Å, 4 Mg at 2.76 Å and 4 Pd at 2.94 Å", "Zn": "8 Pd (4 at 2.62 and 4 at 2.64 Å) and 4 Zn at 2.94 Å"}, "shortest_distances_of_other_pairs_Å": {"Mg–Zn": 3.41}, "lowest_mixture_of_other_formulas": [{"formula": "MgPd4Zn3", "space_group": "P4/mmm", "share_of_atoms": 0.667, "formation_energy_eV_per_atom": -0.634, "structure_is_from": "Alexandria"}, {"formula": "MgPd2Zn", "space_group": "P4/mmm", "share_of_atoms": 0.333, "formation_energy_eV_per_atom": -0.67, "structure_is_from": "OQMD"}], "energy_above_that_mixture_meV_per_atom": 8}, "structure": {"cell": {"a": 2.941, "c": 10.063}, "sites": [["Mg", "1a", 0, 0, 0], ["Pd", "1d", 0.5, 0.5, 0.5], ["Pd", "2h", 0.5, 0.5, 0.1806], ["Zn", "2g", 0, 0, 0.3385]], "relaxed_in": "r²SCAN", "before_relaxation": {"source": "a calculated one from the Alexandria database", "space_group": "P4/mmm", "cell": {"a": 2.979, "c": 10.115}, "sites": [["Mg", "1a", 0, 0, 0], ["Pd", "1d", 0.5, 0.5, 0.5], ["Pd", "2h", 0.5, 0.5, 0.1784], ["Zn", "2g", 0, 0, 0.338]]}}, "notes_on_the_results": {"notes": ["DFT reaches this structure both by itself and after a learned potential has taken the relaxation's first steps. No distortion of lower symmetry was looked for, except any that an order of spins or orbitals brings, so the crystal may be unstable against one.", "The relaxed crystal is itself among the listed phases, one from Alexandria.", "No lower state came from starting with parallel spins."]}, "run_times": {"relaxation_and_ground_state": ["The learned potential PET-MAD, first guess at the structure, which DFT may not use (6 atoms): 10 s on 4 vCPUs (Intel Xeon).", "r²SCAN single point, 6 runs (6 atoms): from 7 s (392 k-points, light settings) to 17 s (128 k-points, spin-polarised) on 4 vCPUs, summing to 75 s.", "r²SCAN relaxation, 3 runs (6 atoms): from 9 s (243 k-points, 4 steps) to 19 s (432 k-points, 8 steps) on 4 vCPUs (AMD EPYC), summing to 42 s.", "r²SCAN relaxation (6 atoms, 972 k-points, 6 steps): 10 s on 16 vCPUs (AMD EPYC).", "r²SCAN single point with band energies (6 atoms, 484 k-points, bands at 241 k-points): 22 s on 4 vCPUs (AMD EPYC).", "Together these used 13 vCPU-minutes."]}}